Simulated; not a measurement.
{"formula": "HfCo5Al4", "space_group": "P4/mmm", "property": "altermagnetism and spin splitting", "method": {"name": "r²SCAN", "program": "dft", "known_error": "Its classing of a given order agreed with a second analysis for all 137 antiferromagnets in our tests, so it is as sure as the calculated order and structure."}, "notes": ["The values leave out spin–orbit coupling.", "The remaining notes are on the crystal's structure and ground state.", "r²SCAN puts the magnetic metals Cr, Fe and Co too low in energy beside many of their compounds, so one that has been made can seem unstable, most of all where that element is among its competing phases.", "r²SCAN can give a metal moments that are too large, or that the real one lacks, and can choose the wrong order."], "caution": "The crystal's structure or ground state is in some doubt; see the notes after the results.", "values": {"is_altermagnet": false, "largest_spin_moment_within_a_sphere_μB": 1.07}, "structure": {"cell": {"a": 2.904, "c": 14.645}, "sites": [["Hf", "1a", 0, 0, 0], ["Co", "1d", 0.5, 0.5, 0.5], ["Co", "2h", 0.5, 0.5, 0.116], ["Co", "2h", 0.5, 0.5, 0.3101], ["Al", "2g", 0, 0, 0.2135], ["Al", "2g", 0, 0, 0.4045]], "relaxed_in": "r²SCAN", "starting_structure": "a calculated one from the Alexandria database"}, "ground_state": {"method": "r²SCAN", "program": "dft", "energy_above_hull_meV_per_atom": 78, "magnetic_order": "antiferromagnetic"}, "notes_on_the_results": {"notes": ["In the calculated order, spins are opposed in all of the Co1–Co3 pairs at 2.78 Å and in none of the Co2–Co3 pairs at 2.84 Å. An element's sites are numbered as they come in the structure. The real crystal's pattern can be another.", "It isn't an altermagnet, since a translation takes one spin's atoms to the other's, which makes the two spins' bands the same at every k-point. None of the orders that were searched is one.", "The remaining notes are on the crystal's structure and ground state.", "In its magnetic order, a distortion strains the crystal by up to 1.5%, which is averaged out in the structure that is given."]}}